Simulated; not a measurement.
{"formula": "ZnPtPuO6", "space_group": "P-31c", "property": "refractive index and optical absorption", "method": {"name": "r²SCAN by independent particles, moved to HSE06's gap, without excitons, local fields, phonons or spin–orbit coupling", "program": "dft", "known_error": "In our test on PbTe, whose gap spin–orbit coupling nearly closes, this method falsely made it a solar cell of 28% efficiency."}, "notes": ["Spin–orbit coupling, which is left out, splits a partly filled f shell, and may change the gap and this spectrum markedly.", "The onsets share the error of HSE06's gap. We have no test on such magnets, and in our tests on four magnetic dioxides of actinides HSE06 missed the measured gap by 0.3 eV on average.", "The remaining notes are on the crystal's structure and ground state.", "A partly filled 5f shell has several states in r²SCAN, and a calculation can end in one that is up to 0.1 eV per atom above the lowest, with another gap and another ranking of the magnetic orders.", "r²SCAN puts the filled 5f levels of plutonium too high and the empty ones too low, so the real gap may be much wider than r²SCAN's, as it was by 1.5 to 2 eV in our tests of three dioxides.", "The ground state's two gaps alone don't show whether spin–orbit coupling has inverted the bands.", "With spin–orbit coupling a gap in r²SCAN is usually too narrow, unless the bands are inverted, so it needn't be nearer the real one than the gap without.", "r²SCAN can choose the wrong magnetic order, or give one to a crystal that really has none."], "caution": "Some of these results are doubtful; see the notes after them.", "structure": {"cell": {"a": 5.208, "c": 9.086}, "sites": [["Zn", "2b", 0, 0, 0], ["Pt", "2c", "1/3", "2/3", 0.25], ["Pu", "2d", "2/3", "1/3", 0.25], ["O", "12i", 0.0107, 0.3442, 0.1284]], "relaxed_in": "r²SCAN", "starting_structure": "a calculated one from the Alexandria database"}, "values": {"refractive_index_at_long_wavelengths": 2.62, "electronic_permittivity": 6.85, "refractive_index_at_589_nm": 3.01, "refractive_index_at_589_nm_by_polarisation": {"across c": 3.24, "along c": 2.49}, "birefringence_at_long_wavelengths": 0.424, "birefringence_at_589_nm": 0.745, "abbe_number": null, "onset_of_direct_absorption_at_1_per_μm_eV": 2.26, "onset_above_band_gap_eV": 0.13, "onset_of_direct_absorption_at_10_per_μm_eV": 2.26, "direct_absorption_at_589_nm_per_μm": 0, "efficiency_of_an_ideal_solar_cell_0.5_μm_thick_by_direct_absorption_percent": 15.4}, "ground_state": {"method": "r²SCAN", "program": "dft", "energy_above_hull_meV_per_atom": 117, "magnetic_order": "antiferromagnetic"}, "notes_on_the_results": {"notes": ["Spin–orbit coupling takes much of r²SCAN's gap, so this spectrum, which lacks it, may be far from the real one.", "Every transition is moved up by 1.39 eV, which makes the least direct gap 2.26 eV, as in HSE06. The band gap in HSE06 is 2.12 eV, and without phonons nothing is absorbed between the two.", "The transition across r²SCAN's least direct gap, at A, is weak: its Kane energy 2|p|²/m is 0.01 eV, as a mean over polarisations (0.02 across c and 0.00 along c). That is summed over the 2 transitions within about 0.03 eV of the lowest. No transition at that point up to 3.0 eV higher has a mean Kane energy of 1 eV. But absorption is strong just above that gap, so the transition across the least direct gap doesn't describe the edge.", "Some polarisation reaches 1 per μm at 2.26 eV, and at 2.54 eV all of them do, a spread of 0.28 eV. By axis, it is first reached at 2.26 eV across c and 2.54 eV along c. In between, the strongest absorption falls back to 0.71 per μm, at 2.51 eV.", "Up to 9 eV, the mean ε₂, smoothed by 0.1 eV, has peaks of 5.7 at 3.5 eV, 6.8 at 5.1 eV, 7.2 at 6.6 eV and 6.5 at 7.7 eV.", "The mean index rises by 0.1788 from 656 to 486 nm, for an Abbe number of 11.3, which doesn't count, since the crystal absorbs at or near those wavelengths.", "Sunlight (AM1.5G) offers 12.1 mA/cm² above the band gap of 2.12 eV, of which a film 500 nm thick on a mirror, with no reflection at its front, absorbs 9.2 by direct transitions. With only the radiative loss of a perfect absorber with that gap, a film's efficiency would be 15.4%. That is as uncertain as the absorption near the edge.", "The shift exceeds the gap that it corrects, so the strength of the absorption near the edge is uncertain. Where that absorption is strong, the index is uncertain too, even at long wavelengths. In a magnet one shift for all transitions is crude, and those within an ion's own shell, which colour many such crystals, are missing. With Pu, spin–orbit coupling could lower the edge by anything from almost nothing to about 1.2 eV, and no value from this spectrum is corrected for that. If p, d or f levels of Pt and Pu form a band edge, spin–orbit coupling mixes them, which can brighten a weak or forbidden transition, though not one that parity forbids, and can shrink the spread between polarisations. r²SCAN misplaces the f levels of Pu, so the transitions from or to them are unreliable.", "The remaining notes are on the crystal's structure and ground state.", "The ground state's moments on plutonium are the spins alone, without the orbital moments that spin–orbit coupling brings. The real moments on plutonium, and their order, may be quite different, or they may vanish."]}, "run_times": {"this_property": ["HSE06 single point with band energies, 2 runs (18 atoms, 48 k-points, bands at 3 k-points, spin-polarised): 1.8 to 17 min each on 16 vCPUs.", "PBEsol+U single point, 6 runs (18 atoms, 18 k-points, spin-polarised): 24 s to 4.2 min each on 4 vCPUs (Intel Xeon), summing to 11 min.", "PBEsol+U search for the lowest filling of the orbitals (18 atoms, 18 k-points, spin-polarised, light settings): 4.2 min on 4 vCPUs (Intel Xeon).", "PBEsol+U single point, with its SCF unconverged (18 atoms, 18 k-points, spin-polarised): 2.9 min on 4 vCPUs (Intel Xeon).", "r²SCAN single point with independent-particle optics, 2 runs (18 atoms, 196 k-points, spin-polarised): 25 s (1 k-point for the optics, 57 empty bands) and 5.0 min (83 empty bands, k·p interpolation between the k-points) on 16 vCPUs (AMD EPYC).", "Together these used 7.7 vCPU-hours."]}}